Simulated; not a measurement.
{"formula": "Rb2Tl3I5", "space_group": "C2/m", "property": "relaxed structure and formation energy", "method": {"name": "r²SCAN+rVV10", "program": "our DFT code"}, "notes": ["A learned potential took the relaxation's first steps, and DFT finished it. No distortion of lower symmetry was looked for, except any that an order of spins or orbitals brings, so the crystal may be unstable against one.", "The values with spin–orbit coupling rest on a further run, with no atom moved. All the others leave it out. In our tests on six compounds, our DFT code and VASP differed by 0.01 eV per atom on average in the coupling's effect on the formation energy.", "The hull is built from a list of measured and predicted phases of these elements, in the same method. Most of those were relaxed by a learned potential and then loosely by DFT, which in a few left the potential's cell as it was.", "Without spin–orbit coupling, which lowers free atoms of Tl, Pb, Bi and Po, the cohesive energy is too high.", "A label such as Tl1 counts that element's sites, in the structure's order.", "The formation energy is relative to bcc Rb, hcp Tl and solid I₂.", "Our list of phases has no other structure of this formula, so none was compared.", "Without spin–orbit coupling, the gap in r²SCAN+rVV10 of a halide of Tl or Pb is typically about 10% too narrow.", "With spin–orbit coupling a gap in r²SCAN+rVV10 is usually too narrow, so it needn't be nearer the real one than the gap without."], "structure": {"cell": {"a": 18.384, "b": 4.734, "c": 12.901, "beta": 126.88}, "sites": [["Rb", "4i", 0.1647, 0, 0.7645], ["Tl", "2a", 0, 0, 0], ["Tl", "4i", 0.3877, 0, 0.6328], ["I", "2d", 0, 0.5, 0.5], ["I", "4i", 0.2106, 0, 0.3013], ["I", "4i", 0.3968, 0, 0.0766]], "relaxed_in": "r²SCAN+rVV10", "before_relaxation": {"source": "a calculated one from the Alexandria database", "space_group": "C2/m", "cell": {"a": 18.41, "b": 4.994, "c": 13.115, "beta": 126.08}, "sites": [["Rb", "4i", 0.1659, 0, 0.7656], ["Tl", "2a", 0, 0, 0], ["Tl", "4i", 0.3861, 0, 0.6318], ["I", "2d", 0, 0.5, 0.5], ["I", "4i", 0.2081, 0, 0.3018], ["I", "4i", 0.4003, 0, 0.081]]}}, "values": {"formation_energy_eV_per_atom": -1.071, "energy_above_hull_meV_per_atom": 48, "cohesive_energy_eV_per_atom": 2.67, "band_gap_eV": 2.66, "gap_is_direct": false, "least_direct_gap_eV": 2.9, "density_g_per_cm3": 5.25, "volume_Å3_per_atom": 44.9, "magnetic_order": "none", "formation_energy_with_spin_orbit_eV_per_atom": -1.017, "band_gap_with_spin_orbit_eV": 2.42, "least_direct_gap_with_spin_orbit_eV": 2.66, "dimensions_of_bonding": 3, "is_polar": false, "nearest_neighbours_Å": {"Tl–I": 3.38, "Rb–I": 3.72}, "neighbours": {"Rb": "7 I (3 at 3.72, 2 at 3.73 and 2 at 3.74 Å)", "Tl1": "6 I (2 at 3.47 and 4 at 3.52 Å) [TlI₆ octahedron, angles 84 to 96°]", "Tl2": "5 I (3 at 3.38, 1 at 3.45 and 1 at 3.49 Å)", "I1": "2 Tl at 3.38 Å (180° apart) and 4 Rb at 3.74 Å", "I2": "4 Tl (2 at 3.38, 1 at 3.47 and 1 at 3.49 Å) and 2 Rb at 3.73 Å", "I3": "3 Tl (1 at 3.45 and 2 at 3.52 Å) and 3 Rb at 3.72 Å"}, "lowest_mixture_of_other_formulas": [{"formula": "TlI", "space_group": "Cmcm", "share_of_atoms": 0.6, "formation_energy_eV_per_atom": -0.724, "structure_is_from": "the Materials Project"}, {"formula": "RbI", "space_group": "Fm-3m", "share_of_atoms": 0.4, "formation_energy_eV_per_atom": -1.71, "structure_is_from": "the Materials Project"}], "energy_above_that_mixture_meV_per_atom": 48}, "notes_on_the_results": {"notes": ["Through its 6 I, Tl1 shares edges with 6 Tl, and corners with 2 Tl (Tl–I–Tl 165°). Through its 5 I, Tl2 shares edges with 4 Tl, and corners with 4 Tl (Tl–I–Tl 89 to 180°). That count leaves out Rb.", "The relaxed crystal is itself among the listed phases, one from Alexandria.", "No moments survive from a start with parallel spins.", "The band gap is indirect, from a point near k = (1, 0.11, 0) to the zone-boundary point k = (0.5, 0.5, 0). The least direct gap lies at the zone-boundary point k = (0.5, 0.5, 0). Here k is in the reciprocal axes of the conventional cell."], "on_the_method": {"known_error": "On compounds with a large volume per atom in our tests, it missed measured formation enthalpies by 0.06 eV per atom and volumes by 1.7% on average. Its competing phases and elements may have used any of our builds. Put on one zero, their energies agreed within 0.13 meV per atom in nine of ten, but about one magnetic run in fifty ended in another state."}}, "run_times": {"relaxation_and_ground_state": ["The learned potential PET-MAD, first guess at the structure, which DFT may not use (10 atoms): 16 s on 4 vCPUs (AMD EPYC).", "Our DFT code, r²SCAN+rVV10 single point, 2 runs (10 atoms, 24 k-points): 11 s and 47 s (spin-polarised) on 4 vCPUs (Intel Xeon).", "Our DFT code, r²SCAN+rVV10 relaxation, 2 runs (10 atoms): 10 s (24 k-points, 6 steps) and 11 s (96 k-points, 2 steps) on 16 vCPUs (Intel Xeon).", "Our DFT code, r²SCAN+rVV10 single point with band energies, 2 runs (10 atoms, 24 k-points): 7 s (bands at 75 k-points) and 11 s (bands at 53 k-points) on 16 vCPUs.", "Our DFT code, r²SCAN+rVV10 single point with band energies (10 atoms, 24 k-points, bands at 15 k-points): 22 s on 4 vCPUs (Intel Xeon).", "Our DFT code, r²SCAN+rVV10+SOC single point with band energies, 2 runs (10 atoms, 24 k-points): 21 s (bands at 12 k-points) and 22 s (with a search for the band edges over many further k-points) on 16 vCPUs (Intel Xeon).", "Together these used 28 vCPU-minutes."]}}